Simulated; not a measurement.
{"formula": "YCo6As4", "space_group": "P-6m2", "property": "Bader charges", "method": {"name": "r²SCAN, with Bader's analysis of the density", "program": "our DFT code", "known_error": "In our tests on over 100 crystals, our DFT code's and VASP's mean charges of an element differed by 0.01 e in the median, and by about 0.3 e at most, in perchlorates, where our DFT code's match a calculation with all the electrons."}, "notes": ["Sites are numbered by element in the order of the structure's list, and are given only where an element's atoms differ by 0.05 e or more.", "A range is over the atoms of one site, which the magnetic order or its distortion makes unlike.", "A Bader charge is not an oxidation state: in a salt it's usually smaller, and in an alloy it also counts how the atoms share the space.", "Our own script averages the atoms' charges, and gives any maximum of the density on a bond between two like atoms of a non-metal or metalloid to those atoms.", "Electrons between the atoms, as in an electride, count as an atom's unless the density has a maximum there.", "The remaining notes are on the crystal's structure and ground state.", "r²SCAN puts the magnetic metals Cr, Fe and Co too low in energy beside many of their compounds, so one that has been made can seem unstable, most of all where that element is among its competing phases.", "A non-collinear magnetic order, of which none was calculated, may be lower.", "r²SCAN can give a metal moments that are too large, or that the real one lacks, and can choose the wrong order."], "caution": "The crystal's structure or ground state is in some doubt; see the notes after the results.", "structure": {"cell": {"a": 6.783, "c": 3.681}, "sites": [["Y", "1a", 0, 0, 0], ["Co", "3j", 0.535, 0.465, 0], ["Co", "3k", 0.2042, 0.7958, 0.5], ["As", "1c", "1/3", "2/3", 0], ["As", "3k", 0.8123, 0.1877, 0.5]], "relaxed_in": "r²SCAN", "starting_structure": "a calculated one from the Open Quantum Materials Database"}, "values": {"mean_charges_e": {"Y": 1.71, "Co": 0.11, "As": -0.59}, "charges_of_unlike_sites_e": {"Co1": 0.19, "Co2": 0.02, "As1": -0.48, "As2": {"from": -0.64, "to": -0.59}}, "mean_basin_volumes_Å3": {"Y": 13.7, "Co": 11.3, "As": 16.2}}, "ground_state": {"method": "r²SCAN", "program": "our DFT code", "energy_above_hull_meV_per_atom": 82, "magnetic_order": "antiferromagnetic"}, "notes_on_the_results": {"notes": ["The remaining notes are on the crystal's structure and ground state.", "In its magnetic order, a distortion shifts atoms by up to 0.01 Å, which is averaged out in the structure that is given."]}, "run_times": {"this_property": ["Our DFT code, r²SCAN single point with Bader charges (22 atoms, 448 k-points, spin-polarised): 3.2 min on 16 vCPUs (AMD EPYC)."]}}